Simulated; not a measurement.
{"series": "the Mo 3d line of Mo that is bonded to seven Mo and three O at an interface, from that of the Mo electrode there, by the stack", "what_changes": "the stack, and the atom's own place and strain", "about": "These values are gathered from the members' own records, and the series may have further members that aren't given here. A pair of members is compared in the methods that have both. The methods disagree on it if two put it in opposite orders, each by more than any stated margin, and it's otherwise too close to tell if one is within that margin. Signs are counted likewise. A percentage is null where the mean size is within the margin. Agreement between methods doesn't show that they're right.", "quantities": [{"quantity": "its shift, in eV", "methods_and_checks": ["XPS binding energies by ΔSCF in VASP 6.6.1, with plane waves to 420 eV and PAW potentials, in the meta-GGA r²SCAN, the meta-GGA LAK and the GGA PBEsol, each self-consistent. A binding energy is the total energy with one core electron taken from one atom, less the ground state's, with the atoms held. The valence electrons relax about the hole. The hole is spherical and has no spin, and the other core electrons are frozen, so there are no multiplets, spin–orbit splittings, satellites or widths. The structures were relaxed beforehand in our DFT code's r²SCAN. The runs have the one k-point (¼, ¼, 0), 0.2 eV of Gaussian smearing and no spin. The electron goes to the Fermi level, so the cell stays neutral. The hole's periodic images are removed by this study's own model of a Gaussian charge between grounded plates, with the oxide's calculated optical permittivity. The metal's electrons screen the hole, partly on its own atom, whose gain is counted in the bands within about 1 eV of the Fermi level. Holes are made only in the metal and within about 5.5 Å of it, since in so small a cell a further one and its images can pull the oxide's conduction band down to the Fermi level. Each binding energy is calculated as a difference from the same line in a gas, and put on an absolute scale by the measured Mo 3d₅/₂ at 233.9 eV in Mo(C₅H₅)₂H₂ (as given in Wiebelhaus, Inorg. Chem.). A shift uses no measured value. Against measurements, this study's HSE06 values (r²SCAN's at metals) were off on average by 0.32 eV (28.4%) in 55 shifts of atoms at interfaces or defects (with the right sign in 50 of the 51 of 0.3 eV or more), 0.33 eV (12.1%) in 16 shifts between layers (with the right sign in 16 of the 16 of 0.3 eV or more) and 0.42 eV (42% of a typical shift of 1 eV) in 38 lines counted from another element's or from a metal's Fermi level. Our marks are 25% with nine right signs in ten for each of the first two groups, and 0.5 eV for the third. By those, the first misses. Without GeO₂'s values, whose miss led us to change Ge's PAW file, the first group was 0.29 eV (26.6%) off, and the first misses. 49 more measured values have no calculated one. A measured peak's assignment to a bonding is itself often inferred, and some were measured on another shell, as Ga's and Ge's 3d. As a test of the frozen core, HSE06's shifts between gas molecules were set against all-electron ΔSCF in PySCF: Mo 3d was, in one shift, 0.33 eV (7%) too large. Each value is one atom's, in one small model, and atoms of one bonding differ by a few tenths of an eV in a glass. The core is frozen but for the hole."], "members": [{"member": "Mo6 in a stack of monoclinic HfO₂(010) between Mo(110) electrodes with 5.6 more O per nm², in the electrode's outer plane at interface 2", "r²SCAN": 0.41, "LAK": 0.38, "PBEsol": 0.4}, {"member": "Mo76 in a stack of amorphous Al₂O₃ between Mo(110) electrodes with 6.2 more O per nm², in the electrode's outer plane at interface 1", "r²SCAN": 0.23, "LAK": 0.19, "PBEsol": 0.24}], "agreement": {"margin": 0.1, "all methods": {"on_each_member's_sign": {"agree": 2, "disagree": 0}, "on_each_pair's_order": {"agree": 1, "disagree": 0}}, "LAK against r²SCAN": {"on_each_member's_sign": {"agree": 2, "disagree": 0}, "on_each_pair's_order": {"agree": 1, "disagree": 0}, "mean_difference": -0.035, "mean_absolute_difference_as_percent_of_the_mean_size": 10.9, "mean_absolute_difference_in_changes_between_members_as_percent_of_their_mean_size": 5.6}, "PBEsol against r²SCAN": {"on_each_member's_sign": {"agree": 2, "disagree": 0}, "on_each_pair's_order": {"agree": 1, "disagree": 0}, "mean_difference": 0.0, "mean_absolute_difference_as_percent_of_the_mean_size": 3.1, "mean_absolute_difference_in_changes_between_members_as_percent_of_their_mean_size": 11.1}}}]}